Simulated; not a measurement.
{"formula": "BeZnGe2As4", "space_group": "I-4", "property": "lattice thermal conductivity", "of": {"temperature_K": 300}, "method": {"name": "the phonons' Boltzmann equation with three-phonon, four-phonon and isotope scattering, and wave-like tunnelling between branches, on forces from r²SCAN", "program": "The DFT code, phono3py 4.13 and FourPhonon 1.3, with our own scripts for the force constants", "known_error": "In our test of r²SCAN near 300 K on 44 crystals that are bonded in three dimensions, it lay typically 13% above single crystals' measured values and 50% above polycrystals', and one in ten was off by a factor of 2."}, "notes": ["Be and Zn are ordered here on sites with like surroundings, over which a real sample may mix them at random. The conductivity is the ordered model's. Scattering by disorder is left out, so the disordered alloy's may be several times lower, above all where it mixes unlike masses.", "The conductivity is a mean over directions, for the perfect lattice as it is at 0 K, whether or not that survives to this temperature.", "The force constants were fitted to the forces in 178 randomly displaced supercells, with Born charges found by perturbation theory with r²SCAN.", "The strongest bonds set the cubic forces' share, which says little of a loosely held atom.", "The carriers' medians are weighted by the heat that each mode carries, and that of the free path needn't be the product of the other two. These medians follow whichever modes still carry the heat, so more scattering can raise them.", "Branches are counted from the lowest at each wavevector.", "The phonons' mesh has 1,210 wavevectors, and a listed mode's share of the heat is that of all its equivalent wavevectors together. The modes nearest Γ also stand for the longer waves that the mesh misses, so their shares, and those of the lowest frequencies, depend on the mesh.", "The grains' walls are taken to scatter every phonon. The values by axis within one grain have the bulk crystal's tunnelling.", "An element's sites are numbered in the order in which the structure lists them.", "Wavevectors q are in the reciprocal axes of the conventional cell."], "values": {"conductivity_W_per_m_K": 28, "conductivity_by_axis_W_per_m_K": {"a": 29, "b": 29, "c": 26}, "isotopically_pure_conductivity_W_per_m_K": 30, "conductivity_in_100_nm_grains_W_per_m_K": 9.4, "conductivity_by_axis_within_one_100_nm_grain_W_per_m_K": {"a": 10, "b": 10, "c": 7.9}, "frequency_below_which_heat_is_carried_in_100_nm_grains_cm-1": {"50%": 74, "90%": 144}, "percent_of_heat_by_the_lowest_three_branches_in_100_nm_grains": 60, "lattice_thermal_diffusivity_mm2_per_s": 16, "isochoric_heat_capacity_MJ_per_m3_K": 1.76, "heat_carriers": {"median_free_path_nm": 300, "median_speed_km_per_s": 2.6, "median_lifetime_ps": 100, "percent_of_heat_capacity_that_carries_half_the_heat": 1.1}, "frequency_below_which_heat_is_carried_cm-1": {"50%": 52, "90%": 105}, "percent_of_heat_by_frequency_cm-1": {"0 to 20": 7, "20 to 40": 24, "40 to 60": 30, "60 to 80": 20, "80 to 100": 7, "100 to 120": 6, "120 to 140": 2, "over 140": 4}, "percent_of_heat_by_branch": {"1": 37, "2": 23, "3": 24, "4": 2, "5": 3, "6": 2, "7 to 24": 9}, "modes_that_carry_the_most_heat": [{"branch": 1, "at": "q = (1/11, 0, 1/5)", "equivalent_wavevectors": 8, "frequency_cm-1": 21, "speed_km_per_s": 2.5, "lifetime_ps": 830, "percent_of_heat": 4.8}, {"branch": 3, "at": "q = (1/11, 0, 0)", "equivalent_wavevectors": 4, "frequency_cm-1": 27, "speed_km_per_s": 4.8, "lifetime_ps": 380, "percent_of_heat": 4.4}, {"branch": 3, "at": "q = (1/11, 0, 1/5)", "equivalent_wavevectors": 8, "frequency_cm-1": 43, "speed_km_per_s": 5.0, "lifetime_ps": 140, "percent_of_heat": 3.2}, {"branch": 1, "at": "q = (1/11, 0, 0)", "equivalent_wavevectors": 4, "frequency_cm-1": 18, "speed_km_per_s": 3.3, "lifetime_ps": 500, "percent_of_heat": 2.8}, {"branch": 3, "at": "q = (0, 0, 1/5)", "equivalent_wavevectors": 2, "frequency_cm-1": 29, "speed_km_per_s": 4.8, "lifetime_ps": 360, "percent_of_heat": 2.4}, {"branch": 1, "at": "q = (1/11, 1/11, 0)", "equivalent_wavevectors": 4, "frequency_cm-1": 20, "speed_km_per_s": 2.5, "lifetime_ps": 870, "percent_of_heat": 2.4}, {"branch": 3, "at": "q = (1/11, 1/11, 1/5)", "equivalent_wavevectors": 8, "frequency_cm-1": 54, "speed_km_per_s": 5.3, "lifetime_ps": 83, "percent_of_heat": 1.9}, {"branch": 3, "at": "q = (1/11, 1/11, 0)", "equivalent_wavevectors": 4, "frequency_cm-1": 41, "speed_km_per_s": 5.0, "lifetime_ps": 150, "percent_of_heat": 1.7}], "heat_capacity_weighted_anharmonic_linewidth_percent_of_frequency": 0.42, "cubic_forces_at_classical_thermal_displacements_percent_of_harmonic": 16, "four_phonon_percent_of_heat_carrying_phonons_scattering": 7, "tunnelling_percent_of_conductivity": 0}, "structure": {"cell": {"a": 5.53, "c": 11.049}, "sites": [["Be", "2a", 0, 0, 0], ["Zn", "2c", 0, 0.5, 0.25], ["Ge", "2b", 0, 0, 0.5], ["Ge", "2d", 0, 0.5, 0.75], ["As", "8g", 0.2363, 0.2369, 0.12]], "relaxed_in": "r²SCAN", "starting_structure": "a calculated one from the Open Quantum Materials Database"}, "ground_state": {"method": "r²SCAN", "program": "dft", "energy_above_hull_meV_per_atom": 9, "magnetic_order": "none"}, "notes_on_the_results": {"notes": ["The conductivity would be 8% higher without four-phonon scattering, and 1% lower in the relaxation-time approximation.", "Our own correction for the longest sound waves, which phono3py's mesh samples poorly, gives 12% of the conductivity.", "By the fitted force constants, the lowest optical mode at Γ is 90 cm⁻¹, moving the atoms mostly perpendicular to c, with 52% of its kinetic energy on As, 25% on Ge (19% on Ge1) and 22% on Zn; and the lowest mode of the waves that double the cell, at q = (1/2, 1/2, 0), is 64 cm⁻¹, moving the atoms mostly perpendicular to c, with 48% of its kinetic energy on As, 29% on Zn and 22% on Ge (22% on Ge2).", "A separate calculation of its harmonic spectrum, by frozen waves, found no imaginary mode at its own wavevectors.", "The remaining notes are on the crystal's structure and ground state.", "At its size, the gap in r²SCAN is typically 20 to 40% too narrow, by our tests, and can be under half the real one."]}, "run_times": {"this_property": ["Drawing of randomly displaced supercells: 2 s on 4 vCPUs (AMD EPYC).", "r²SCAN single point, 72 runs: from 9 s (40 atoms, 9 k-points) to 22 s (40 atoms, 24 k-points) on 16 vCPUs (AMD EPYC), summing to 16 min.", "r²SCAN single point, 110 runs: from 13 s (24 atoms, 9 k-points) to 41 s (40 atoms, 2×2×2 k-mesh) on 4 vCPUs (AMD EPYC), summing to 46 min.", "r²SCAN DFPT permittivity and Born charges with their ground state (8 atoms, 128 k-points, 432-point k-mesh for the density and further k-points of its own for the field's response): 1.9 min on 16 vCPUs (AMD EPYC).", "phono3py and FourPhonon, phonon Boltzmann transport with three-phonon scattering and randomly sampled four-phonon processes, after a fit of force constants to given forces (8 atoms, 1,210 three-phonon q-points): 4.2 min on 16 vCPUs (AMD EPYC).", "Together these used 8.9 vCPU-hours."]}}